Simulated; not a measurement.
{"formula": "Y4ScMg3", "space_group": "P4/mmm", "property": "a calculation that gave no result", "of": {"calculation": "the spins' linear response", "settings": {"transition": "Néel", "functional": "r2SCAN"}}, "method": {"name": "the spins' linear response, for the crystal as relaxed in r²SCAN", "program": "dft"}, "caution": "The crystal's structure or ground state is in some doubt; see the notes after the results.", "structure": {"cell": {"a": 3.75, "c": 16.017}, "sites": [["Y", "2g", 0, 0, 0.13], ["Y", "2g", 0, 0, 0.378], ["Sc", "1c", 0.5, 0.5, 0], ["Mg", "1d", 0.5, 0.5, 0.5], ["Mg", "2h", 0.5, 0.5, 0.255]], "relaxed_in": "r²SCAN", "starting_structure": "a calculated one from the Alexandria database"}, "ground_state": {"method": "r²SCAN", "program": "dft", "energy_above_hull_meV_per_atom": 22, "magnetic_order": "antiferromagnetic"}, "notes_on_the_results": {"notes": ["The calculation in r²SCAN gave no ordering temperature. The response couldn't be completed, as happens where a moment dies on the finer mesh or the state is unstable, so there are no values.", "The remaining notes are on the crystal's structure and ground state.", "DFT often gives a metal weak moments that the real one lacks, so this one's may not be real."]}, "run_times": {"this_calculation": ["r²SCAN single point (8 atoms, 64 k-points, spin-polarised, light settings): 16 s on 4 vCPUs (AMD EPYC).", "r²SCAN single point with exchange couplings, stopped by an error (8 atoms, 507 k-points, spin-polarised): 1.7 min on 16 vCPUs (AMD EPYC).", "Together these used 28 vCPU-minutes."]}}